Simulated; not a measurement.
{"formula": "NaInW2O8", "space_group": "P2/c", "property": "refractive index and optical absorption", "method": {"name": "r²SCAN by independent particles, moved to HSE06's gap, without excitons, local fields, phonons or spin–orbit coupling", "program": "dft", "known_error": "In our tests on 54 crystals with direct gaps over 1.2 eV, it missed the refractive index measured below the gap by 3% on average, while Abbe numbers were about a quarter too high, and absorption near the edge was often only half the measured."}, "notes": ["If p, d or f levels of W form a band edge, spin–orbit coupling mixes them, which can brighten a weak or forbidden transition, though not one that parity forbids.", "The onsets share the error of HSE06's gap. In our tests on 35 oxides of early transition metals to which it gave over 4 eV, HSE06's gap was always wider than the measured one, mostly an edge of absorption, by 1.0 eV on average.", "Coordinates of k are in the reciprocal axes of the conventional cell.", "The remaining notes are on the crystal's structure and ground state.", "In a wide-gap oxide of Ti, V, Nb, Ta, Mo or W, the gap in r²SCAN is typically 0 to 15% below the measured edge of absorption, by our tests."], "structure": {"cell": {"a": 10.077, "b": 5.835, "c": 5.037, "beta": 90.96}, "sites": [["Na", "2e", 0, 0.1829, 0.25], ["In", "2f", 0.5, 0.1859, 0.25], ["W", "4g", 0.2545, 0.3213, 0.7529], ["O", "4g", 0.1405, 0.1298, 0.621], ["O", "4g", 0.1652, 0.4063, 0.059], ["O", "4g", 0.3663, 0.3949, 0.4506], ["O", "4g", 0.3823, 0.1237, 0.8959]], "relaxed_in": "r²SCAN", "starting_structure": "a measured one from the Crystallography Open Database"}, "values": {"refractive_index_at_long_wavelengths": 2.07, "electronic_permittivity": 4.28, "refractive_index_at_589_nm": 2.12, "refractive_index_at_589_nm_by_polarisation": {"along b": 2.09, "at 31° from c": 2.13, "at 32° from a": 2.15}, "birefringence_at_long_wavelengths": 0.06, "birefringence_at_589_nm": 0.064, "abbe_number": 28, "onset_of_direct_absorption_at_1_per_μm_eV": 4.83, "onset_above_band_gap_eV": 0.05, "onset_of_direct_absorption_at_10_per_μm_eV": 5.08, "direct_absorption_at_589_nm_per_μm": 0, "efficiency_of_an_ideal_solar_cell_0.5_μm_thick_by_direct_absorption_percent": 0.0}, "ground_state": {"method": "r²SCAN", "program": "dft", "energy_above_hull_meV_per_atom": 0, "magnetic_order": "none"}, "notes_on_the_results": {"notes": ["Every transition is moved up by 1.07 eV, which makes the least direct gap 4.82 eV, as in HSE06. The band gap in HSE06 is 4.78 eV, and without phonons nothing is absorbed between the two.", "The transition across r²SCAN's least direct gap, at a point near k = (0.4, 0, −0.27), is weak: its Kane energy 2|p|²/m is 0.13 eV, as a mean over polarisations. The first transition at that point whose mean Kane energy is 1 eV or more lies 1.30 eV higher.", "The polarisations' onsets lie close together: their spread, from where one reaches 1 per μm to where all do, is 0.08 eV.", "Up to 12 eV, the mean ε₂, smoothed, has peaks of 7.0 at 6.9 eV and 4.4 at 11.0 eV."]}, "run_times": {"this_property": ["HSE06 single point with band energies (24 atoms, 18 k-points, bands at 11 k-points): 31 s on 16 vCPUs (AMD EPYC).", "r²SCAN single point with independent-particle optics (24 atoms, 75 k-points, 87 empty bands): 9.7 min on 4 vCPUs (AMD EPYC).", "r²SCAN single point with independent-particle optics (24 atoms, 75 k-points, 1 k-point for the optics, 60 empty bands): 12 s on 16 vCPUs (AMD EPYC).", "Together these used 50 vCPU-minutes."]}}